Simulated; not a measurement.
{"formula": "KBi(C2O4)2·5H2O", "space_group": "Fdd2", "property": "refractive index and optical absorption", "method": {"name": "r²SCAN+rVV10 by independent particles, moved to HSE06's gap, without excitons, local fields, phonons or spin–orbit coupling", "program": "dft", "known_error": "In our tests on 54 crystals with direct gaps over 1.2 eV, it missed the refractive index measured below the gap by 3% on average, while Abbe numbers were about a quarter too high, and absorption near the edge was often only half the measured."}, "notes": ["If p, d or f levels of Bi form a band edge, spin–orbit coupling mixes them, which can brighten a weak or forbidden transition, though not one that parity forbids.", "The remaining notes are on the crystal's structure and ground state.", "Without spin–orbit coupling, a wide gap in r²SCAN+rVV10 of an oxide of Bi is typically within about 10% of the measured edge of absorption."], "caution": "Some of these results are doubtful; see the notes after them.", "structure": {"cell": {"a": 8.681, "b": 16.97, "c": 16.152}, "sites": [["K", "8a", 0, 0, 0.0026], ["Bi", "8a", 0, 0, 0.4935], ["H", "16b", 0.0686, 0.1156, 0.1438], ["H", "16b", 0.0129, 0.3773, 0.3631], ["H", "16b", 0.0648, 0.2208, 0.0457], ["H", "16b", 0.0888, 0.2264, 0.9523], ["H", "16b", 0.091, 0.4964, 0.711], ["C", "16b", 0.0399, 0.1294, 0.641], ["C", "16b", 0.0454, 0.3688, 0.8547], ["O", "8a", 0, 0, 0.1753], ["O", "16b", 0.0203, 0.1807, 0.6954], ["O", "16b", 0.0266, 0.3169, 0.8004], ["O", "16b", 0.0385, 0.2538, 0.9976], ["O", "16b", 0.0593, 0.0877, 0.3822], ["O", "16b", 0.0646, 0.4153, 0.1136], ["O", "16b", 0.1097, 0.4047, 0.3727]], "relaxed_in": "r²SCAN+rVV10", "starting_structure": "a calculated one from the Materials Project"}, "values": {"refractive_index_at_long_wavelengths": 1.64, "electronic_permittivity": 2.7, "refractive_index_at_589_nm": 1.67, "refractive_index_at_589_nm_by_polarisation": {"along a": 1.65, "along b": 1.69, "along c": 1.66}, "birefringence_at_long_wavelengths": 0.039, "birefringence_at_589_nm": 0.048, "abbe_number": 39, "onset_of_direct_absorption_at_1_per_μm_eV": 4.53, "onset_above_band_gap_eV": 0.28, "onset_of_direct_absorption_at_10_per_μm_eV": 4.58, "direct_absorption_at_589_nm_per_μm": 0, "efficiency_of_an_ideal_solar_cell_0.5_μm_thick_by_direct_absorption_percent": 0.0}, "ground_state": {"method": "r²SCAN+rVV10", "program": "dft", "energy_above_hull_meV_per_atom": 33, "magnetic_order": "none"}, "notes_on_the_results": {"notes": ["Every transition is moved up by 1.08 eV, which makes the least direct gap 4.24 eV, as in HSE06. That is also its band gap.", "The transition across r²SCAN+rVV10's least direct gap, at Γ, is forbidden or nearly so: its Kane energy 2|p|²/m is under 0.01 eV. The first transition at that point whose mean Kane energy is 1 eV or more lies 1.95 eV higher.", "The polarisations' onsets lie close together: their spread, from where one reaches 1 per μm to where all do, is 0.08 eV.", "Up to 11 eV, the mean ε₂, smoothed by 0.1 eV, has peaks of 0.41 at 4.6 eV, 2.9 at 6.5 eV, 2.8 at 9.4 eV and 2.0 at 10.1 eV.", "Spin–orbit coupling, which is left out, narrows the least direct gap by 0.13 eV, and may move the onsets by as much.", "The onsets share the error of HSE06's gap. In our tests on crystals other than halides to which it gave 4 to 6 eV, HSE06 missed 14 measured band gaps by 0.4 eV on average, nearly always too narrow, and 28 edges of absorption by as much, either way."]}, "run_times": {"this_property": ["HSE06 single point with band energies (58 atoms, 3×3×3 k-mesh, bands at 4 k-points): 54 s on 32 vCPUs (AMD EPYC).", "r²SCAN+rVV10 single point with independent-particle optics (58 atoms, 32 k-points, 16-point k-mesh for the optics, 271 bands, k·p interpolation between the k-points): 50 s on 16 vCPUs (AMD EPYC).", "r²SCAN+rVV10 single point with independent-particle optics (58 atoms, 32 k-points, 1 k-point for the optics, 82 empty bands): 40 s on 16 vCPUs (AMD EPYC).", "Together these used 53 vCPU-minutes."]}}